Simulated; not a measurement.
{"formula": "RhSbSe", "space_group": "P2_13", "property": "point defect", "of": {"defect": "As on Se's site"}, "method": {"name": "HSE06 supercell at one k-point, with the atoms held where r²SCAN left them after a search in PBEsol, and corrected for its size", "program": "VASP 6.6.1, with our DFT code for the band gap and the permittivities, and pydefect 0.10.1 for the correction", "known_error": "Only two deep acceptors' levels were checked, which were 0.06 and 0.13 eV deeper than measured."}, "notes": ["Charges from +1 to −1 were calculated, in a supercell of 48 atoms whose images lie 10.8 Å apart. There, at one mean-value k-point, away from Γ, VASP relaxed eight defect structures with PBEsol, and then, with r²SCAN, the best at each charge that the defect held. A relaxation stops, often at its first step in the second functional, once it is predicted to gain under 4 meV more in the first or 8 meV in the second, and that gain is counted. One that runs out of steps may have up to 50 meV left. The size correction (after Kumagai and Oba) uses a static permittivity of 25.", "This method can miss carriers that trap themselves on low-spin Co in its oxides, so it may miss one on Rh here, and a shallow level may in truth be deep.", "Only the nearest neighbours are listed, so longer bonds may be left out.", "A shallow level's depth isn't the hybrid's own, since the model takes its mass and permittivity from the study in r²SCAN."], "caution": "Some of these results are doubtful; see the notes after them.", "values": {"host_band_gap_eV": 1.19, "stable_charges": [0, -1], "transition_levels": [{"charges": "0/-1", "above_valence_band_eV": 0.0, "below_conduction_band_eV": 1.19, "kind": "shallow acceptor"}]}, "structure": {"cell": {"a": 6.224}, "sites": [["Rh", "4a", 0.2539, 0.2539, 0.2539], ["Sb", "4a", 0.6271, 0.6271, 0.6271], ["Se", "4a", 0.8713, 0.8713, 0.8713]], "relaxed_in": "r²SCAN", "starting_structure": "a calculated one from the Materials Project"}, "ground_state": {"method": "r²SCAN", "program": "our DFT code", "energy_above_hull_meV_per_atom": 0, "magnetic_order": "none"}, "notes_on_the_results": {"notes": ["VASP then ran HSE06 on two of the defect's structures and on the perfect cell, with the atoms held. Those are the states that were stable in r²SCAN or might become so, and the hybrid hasn't tested any other charge. The valence-band top is the perfect cell's highest level, moved by r²SCAN's step from its k-point to the true top, and the gap of 1.2 eV is HSE06's by our DFT code. These values leave out spin–orbit coupling, which narrows the ground state's gap by 0.05 eV.", "As the Fermi level rises through the gap, the defect's charge goes from 0 to −1. (0/−1) is shallow: no deeper state of its hole was found, and a hydrogen-like model with a calculated band mass of 0.37 free-electron masses binds it by under 0.01 eV. No positive state was found to be stable in the gap.", "Counting from the valence-band top, the study from r²SCAN's energies, in the same gap, has (0/−1) shallow, under 0.01 eV from the valence-band top by a hydrogen-like model.", "At a charge of −1, it has 3 Rh at 2.54 Å and 1 Sb at 2.61 Å, where Se had 3 Rh at 2.57 Å and 1 Sb at 2.63 Å.", "In HSE06 some of the charge is in a band at a charge of 0, so that state is left out.", "These further numbers aren't settled. A state at a charge of 0 isn't counted, since some of the charge is in a band. If it is counted, then by HSE06's own states, at 0 and −1, (0/−1) lies 0.17 eV above the valence-band top. The energy of so spread a hole depends on the cell. At its one k-point, the perfect crystal's highest filled level lies 0.27 eV below the valence-band top, and the hole gains up to 0.14 eV by exchange with itself.", "The remaining notes are on the crystal's structure and ground state.", "Without spin–orbit coupling, a narrow gap in r²SCAN of a compound of Sb, Te, Hg or Tl can be too wide as well as too narrow."]}, "run_times": {"this_property": ["Our DFT code, HSE06 single point with band energies (12 atoms, 54 k-points, bands at 5 k-points): 1.7 min on 16 vCPUs (AMD EPYC).", "Our DFT code, HSE06 single point (12 atoms, 54 k-points): 33 s on 16 vCPUs (AMD EPYC).", "Our DFT code, r²SCAN single point with band energies (12 atoms, 5×5×5 k-mesh, bands at 4 k-points): 10 s on 4 vCPUs (AMD EPYC).", "Our DFT code, r²SCAN DFPT Γ-point phonons, permittivity and Born charges with their ground state (12 atoms, 5×5×5 k-mesh, further k-points of its own for the field's response): 73 s on 16 vCPUs (AMD EPYC).", "pydefect, finite-size charge corrections, 8 runs: 2 s each on 4 vCPUs, summing to 16 s.", "Its runs, timed or not, include those on the perfect crystal, and the semilocal search for the defect's structures."]}}